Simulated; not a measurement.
{"formula": "Ba8NiPdAu2", "space_group": "P2/m", "property": "surface energy and work function", "of": {"face": "(0 0 1)", "termination": "half a plane of Au, with 2 Ba at 1.54 Å beneath it as cut"}, "method": {"name": "r²SCAN on a slab", "program": "dft", "known_error": "In our r²SCAN tests, work functions were 0.2 eV too low on average and up to 0.7 (37 faces of 16 crystals), and five elements' mean surface energies within 21% of measurement; compounds' are untested."}, "notes": ["The surface stress is rough: in our test on one face of a metal, it went from 0.8 to 1.9 N/m with the mesh and the thickness.", "The cut leaves half of one plane on each side, and a face that ends in a whole plane can have very different values.", "The cut breaks 8.3 Ba–Au (3.26 to 3.32 Å) bonds per nm², for the two new faces together.", "The slab is bare and stoichiometric. A learned potential (PET-OMat) chose its cut and starting positions, from which r²SCAN relaxed it. A reconstruction may have been missed, and no other thickness was tried.", "The values leave out spin–orbit coupling."], "values": {"surface_energy_J_per_m2": 0.47, "work_function_eV": 2.85, "tensile_surface_stress_averaged_over_directions_N_per_m": 0.0, "outer_atoms_move_out_from_slab_middle_A": {"Au": -0.11}}, "structure": {"cell": {"a": 7.611, "b": 9.502, "c": 7.669, "beta": 90.23}, "sites": [["Ba", "2m", 0.2818, 0, 0.2973], ["Ba", "2n", 0.2866, 0.5, 0.3021], ["Ba", "4o", 0.2007, 0.245, 0.8137], ["Ni", "1a", 0, 0, 0], ["Pd", "1b", 0, 0.5, 0], ["Au", "2l", 0.5, 0.2481, 0.5]], "relaxed_in": "r²SCAN", "starting_structure": "a calculated one from the Alexandria database", "slab": {"atoms": 24, "thickness_A": 15.3, "surface_cell": {"a": 7.61, "b": 9.5, "gamma": 90.0}}}, "ground_state": {"method": "r²SCAN", "program": "dft", "energy_above_hull_meV_per_atom": 27, "magnetic_order": "none"}, "notes_on_the_results": {"notes": ["Another cut of this face gives 0.5 J/m², as the mean of its two sides.", "Another cut of this face gives 0.49 J/m², as the mean of its two sides."]}, "run_times": {"this_property": ["The learned potential PET-OMat, first guess at the structure, which DFT may not use (12 atoms): 9 s on 4 vCPUs (AMD EPYC).", "The learned potential PET-OMat, screening and relaxations of candidate slabs, 3 runs (at most 112 atoms): from 58 s (1 face) to 3.0 min (14 faces) on 16 vCPUs, summing to 5.4 min.", "r²SCAN relaxation in a fixed cell, 7 runs (cell with vacuum): from 66 s (24 atoms, 25 k-points, 4 steps) to 2.9 min (48 atoms, 12 k-points, 7 steps) on 16 vCPUs (AMD EPYC), summing to 11 min.", "r²SCAN single point, 12 runs: from 38 s (12 atoms, 432 k-points) to 3.5 min (48 atoms, 24 k-points, cell with vacuum) on 16 vCPUs, summing to 18 min.", "Together these used 9.1 vCPU-hours.", "These runs were for 7 cuts of its faces together."]}}